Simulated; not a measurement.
{"formula": "PaZrI6", "space_group": "P-31m", "property": "electric field gradients and quadrupole couplings", "method": {"name": "r²SCAN+rVV10", "program": "dft", "known_error": "In our tests on 74 crystals, none a known magnet or with a U, 83 quadrupole couplings lay typically 10% from the measured ones, but small ones can be far off, and in four salts with nearly degenerate d orbitals Fe's Mössbauer splittings were mostly 1.6 to 3 times too large."}, "notes": ["The gradients are for atoms at rest. Vzz is the tensor's principal value of largest size. A coupling is the size of eQVzz/h, for the isotope's tabulated quadrupole moment Q (Stone, IAEA, INDC(NDS)-0833, 2021).", "Spin–orbit coupling is left out, which can move the gradients at and beside Pa and I. In our tests it moved some heavy elements' by next to nothing, and Bi's in Bi₂Se₃ by over half.", "The gradients are those of the magnetic state, whose order, uneven filling of the orbitals or slight distortion can give a site a gradient or an asymmetry that the structure's symmetry forbids. Where it makes a site's atoms differ, the largest is given. An NQR line leaves out the hyperfine field of that order, which would split it.", "The remaining notes are on the crystal's structure and ground state.", "Few compounds of Pa have been made, so a missing competing phase is likelier than usual.", "A partly filled 5f shell has several states in r²SCAN, and a calculation can end in one that is up to 0.1 eV per atom above the lowest, with another gap and another ranking of the magnetic orders.", "r²SCAN puts the filled 5f levels of protactinium too high and the empty ones too low, so the real gap may be much wider than r²SCAN's, as it was by 1.5 to 2 eV in our tests of three dioxides.", "With spin–orbit coupling a gap in r²SCAN+rVV10 is usually too narrow, so it needn't be nearer the real one than the gap without.", "r²SCAN+rVV10 can choose the wrong magnetic order, or give one to a crystal that really has none."], "caution": "The crystal's structure or ground state is in some doubt; see the notes after the results.", "values": {"sites": {"Pa": {"Vzz_1e21_V_per_m2": null}, "Zr": {"Vzz_1e21_V_per_m2": -12.0, "asymmetry": 0.0, "isotope": "91Zr", "quadrupole_coupling_size_MHz": 51.1, "highest_NQR_line_MHz": 15.3}, "I": {"Vzz_1e21_V_per_m2": 15.4, "asymmetry": 0.69, "Vzz_axis": "towards a neighbouring Zr", "isotope": "127I", "quadrupole_coupling_size_MHz": 257, "highest_NQR_line_MHz": 71.5}}}, "structure": {"cell": {"a": 7.405, "c": 6.937}, "sites": [["Pa", "1a", 0, 0, 0], ["Zr", "1b", 0, 0, 0.5], ["I", "6k", 0.3313, 0, 0.2668]], "relaxed_in": "r²SCAN+rVV10", "starting_structure": "a calculated one from the Alexandria database"}, "ground_state": {"method": "r²SCAN+rVV10", "program": "dft", "energy_above_hull_meV_per_atom": 0, "magnetic_order": "antiferromagnetic"}, "notes_on_the_results": {"notes": ["In 10²¹ V/m², Vzz comes out as −14.8 (asymmetry 0.00) at Pa. That isn't given as a value, since the f shell may be partly filled, and this calculation can't be relied on for which of its orbitals are filled.", "By Löwdin's projections, I's p orbital along the axis of Vzz holds 1.67 electrons, and the two across it 1.76 each on average. These counts move charge from anions to cations, so they compare only between sites with like neighbours, and to about 0.03 electron. In our tests an imbalance of under 0.2 electron followed the gradient poorly.", "The remaining notes are on the crystal's structure and ground state.", "The crystal's relaxation began in space group C2/m with 8 atoms in the primitive cell, and ended within 0.03 Å of the higher symmetry of space group P-31m.", "The ground state's moments on protactinium are the spins alone, without the orbital moments that spin–orbit coupling brings. The real moments on protactinium, and their order, may be quite different, or they may vanish."]}, "run_times": {"this_property": ["r²SCAN+rVV10 single point with electric field gradients (16 atoms, 75 k-points, spin-polarised): 76 s on 16 vCPUs (Intel Xeon).", "r²SCAN+rVV10 single point (16 atoms, 75 k-points, spin-polarised): 90 s on 16 vCPUs (AMD EPYC).", "Together these used 44 vCPU-minutes."]}}